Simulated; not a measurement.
{"formula": "MnAl2O4", "space_group": "Fd-3m", "property": "surface energy and band edges", "of": {"face": "(2 1 0)", "terminations": ["O, with Al2O2 at 0.18 Å beneath it as cut", "Mn, with O at 0.28 Å beneath it as cut"]}, "method": {"name": "r²SCAN+U (U = 1.7 eV on Mn) on a slab", "program": "dft"}, "notes": ["The cut breaks 15.9 Al–O (1.93 Å) and 5.3 Mn–O (2.01 Å) bonds per nm², for the two new faces together.", "The slab's two sides differ, so its energy and stress are their means, and any pair of numbers is in the order of the terminations.", "With a U, the d or f electrons at a face may have several states, and no other was sought.", "The slab is bare and stoichiometric. A learned potential (PET-OMat) chose its cut.", "The remaining notes are on the crystal's structure and ground state.", "In our tests on oxides of divalent Mn or Ni, the gap in r²SCAN with a U was mostly too narrow, by up to 1.8 eV.", "r²SCAN+U can choose the wrong magnetic order, or give one to a crystal that really has none."], "caution": "Some of these results are doubtful; see the notes after them.", "structure": {"origin_choice": 2, "cell": {"a": 8.209}, "sites": [["Mn", "8a", 0.125, 0.125, 0.125], ["Al", "16d", 0.5, 0.5, 0.5], ["O", "32e", 0.2665, 0.2665, 0.2665]], "relaxed_in": "r²SCAN+U (U = 1.7 eV on Mn)", "starting_structure": "a calculated one from the Materials Project", "slab": {"atoms": 126, "thickness_A": 16.5, "surface_cell": {"a": 8.21, "b": 10.05, "gamma": 114.1}}}, "values": {"mean_surface_energy_J_per_m2": null, "ionisation_energy_eV": null, "electron_affinity_eV": null}, "ground_state": {"method": "r²SCAN+U", "program": "dft", "energy_above_hull_meV_per_atom": 0, "magnetic_order": "antiferromagnetic"}, "notes_on_the_results": {"notes": ["As cut, the slab has an electric field inside, from a polar cut or from charge that passes between its sides, and it wasn't relaxed. Another termination of this face needn't have one. Such a field tilts a slab's levels, and makes its energy depend on its thickness. So its figures are unreliable, and none is given as a value."], "on_the_method": {"known_error": "None applies, since it gives no value."}}, "run_times": {"this_property": ["The learned potential PET-OMat, first guess at the structure, which DFT may not use (14 atoms): 9 s on 4 vCPUs (AMD EPYC).", "The learned potential PET-OMat, screening and relaxations of candidate slabs, 5 runs: from 81 s (at most 96 atoms, 1 face) to 6.5 min (at most 96 atoms, 6 faces) on 16 vCPUs (AMD EPYC), summing to 18 min.", "r²SCAN+U single point, 15 runs (spin-polarised): from 23 s (56 atoms, 6 k-points, cell with vacuum) to 17 min (84 atoms, 70 k-points, cell with vacuum) on 16 vCPUs (AMD EPYC), summing to 41 min.", "r²SCAN+U single point, 4 runs (spin-polarised): from 27 s (28 atoms, 48 k-points) to 30 s (14 atoms, 80 k-points) on 4 vCPUs (AMD EPYC), summing to 1.9 min.", "r²SCAN+U single point, 3 runs (spin-polarised, cell with vacuum): from 8.8 min (140 atoms, 50 k-points) to 10 min (112 atoms, 60 k-points) on 32 vCPUs (AMD EPYC), summing to 29 min.", "r²SCAN+U relaxation in a fixed cell, 4 runs (6 k-points, spin-polarised, cell with vacuum): from 32 s (56 atoms, 5 steps) to 5.2 min (140 atoms, 8 steps) on 16 vCPUs, summing to 9.4 min.", "r²SCAN+U single point with band energies, 2 runs (bands at 22 k-points, spin-polarised, cell with vacuum): 2.6 min (84 atoms, 12 k-points) and 7.4 min (140 atoms, 8 k-points) on 16 vCPUs (AMD EPYC).", "r²SCAN+U single point with band energies (14 atoms, 4×4×4 k-mesh, bands at 1 k-point, spin-polarised): 11 s on 4 vCPUs (AMD EPYC).", "HSE06 single point (14 atoms, 4×4×4 k-mesh, spin-polarised): 15 s on 16 vCPUs (Intel Xeon 6975P-C).", "HSE06 single point (84 atoms, 6 k-points, spin-polarised, cell with vacuum): 60 min on 32 vCPUs (AMD EPYC).", "HSE06 single point (56 atoms, 6 k-points, spin-polarised, cell with vacuum): 28 min on 16 vCPUs (AMD EPYC).", "Together these used 76 vCPU-hours.", "These runs were for 5 cuts of its faces together."]}}